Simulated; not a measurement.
{"formula": "KTl2TaSe4", "space_group": "I-42m", "property": "Bader charges", "method": {"name": "r²SCAN+rVV10, with Bader's analysis of the density", "program": "our DFT code", "known_error": "In our tests on over 100 crystals, our DFT code's and VASP's mean charges of an element differed by 0.01 e in the median, and by about 0.3 e at most, in perchlorates, where our DFT code's match a calculation with all the electrons."}, "notes": ["A Bader charge is not an oxidation state: in a salt it's usually smaller, and in an alloy it also counts how the atoms share the space.", "Our own script averages the atoms' charges, and gives any maximum of the density on a bond between two like atoms of a non-metal or metalloid to those atoms.", "The values leave out spin–orbit coupling.", "The remaining notes are on the crystal's structure and ground state.", "The gap in r²SCAN+rVV10 is typically 20 to 30% too narrow, by our tests.", "With spin–orbit coupling a gap in r²SCAN+rVV10 is usually too narrow, so it needn't be nearer the real one than the gap without."], "structure": {"cell": {"a": 7.874, "c": 7.923}, "sites": [["K", "2a", 0, 0, 0], ["Tl", "4c", 0, 0.5, 0], ["Ta", "2b", 0, 0, 0.5], ["Se", "8i", 0.1792, 0.1792, 0.331]], "relaxed_in": "r²SCAN+rVV10", "starting_structure": "a calculated one from the Open Quantum Materials Database"}, "values": {"mean_charges_e": {"K": 0.82, "Tl": 0.54, "Ta": 1.81, "Se": -0.93}, "mean_basin_volumes_Å3": {"K": 21.5, "Tl": 31.3, "Ta": 16.0, "Se": 36.4}}, "ground_state": {"method": "r²SCAN+rVV10", "program": "our DFT code", "energy_above_hull_meV_per_atom": 0, "magnetic_order": "none"}, "run_times": {"this_property": ["Our DFT code, r²SCAN+rVV10 single point with Bader charges (8 atoms, 192 k-points): 23 s on 4 vCPUs (AMD EPYC)."]}}